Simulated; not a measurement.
{"formula": "Sr2Pd3P3", "space_group": "Immm", "property": "Bader charges", "method": {"name": "r²SCAN, with Bader's analysis of the density", "program": "our DFT code", "known_error": "In our tests on over 100 crystals, our DFT code's and VASP's mean charges of an element differed by 0.01 e in the median, and by about 0.3 e at most, in perchlorates, where our DFT code's match a calculation with all the electrons."}, "notes": ["Sites are numbered by element in the order of the structure's list, and are given only where an element's atoms differ by 0.05 e or more.", "A Bader charge is not an oxidation state: in a salt it's usually smaller, and in an alloy it also counts how the atoms share the space.", "Our own script averages the atoms' charges, and gives any maximum of the density on a bond between two like atoms of a non-metal or metalloid to those atoms.", "Electrons between the atoms, as in an electride, count as an atom's unless the density has a maximum there.", "The remaining notes are on the crystal's structure and ground state.", "A measured crystal that otherwise matches it is reported with a distortion to a lower symmetry, which the calculated one lacks."], "structure": {"cell": {"a": 4.201, "b": 4.242, "c": 34.35}, "sites": [["Sr", "4i", 0, 0, 0.1775], ["Sr", "4j", 0.5, 0, 0.0727], ["Pd", "2a", 0, 0, 0], ["Pd", "2c", 0.5, 0.5, 0], ["Pd", "4j", 0.5, 0, 0.2507], ["Pd", "4j", 0.5, 0, 0.3899], ["P", "4i", 0, 0, 0.2887], ["P", "4i", 0, 0, 0.3544], ["P", "4j", 0.5, 0, 0.46]], "relaxed_in": "r²SCAN", "starting_structure": "a measured one from the Crystallography Open Database"}, "values": {"mean_charges_e": {"Sr": 1.42, "Pd": -0.33, "P": -0.61}, "charges_of_unlike_sites_e": {"Pd1": -0.2, "Pd2": -0.21, "Pd3": -0.22, "Pd4": -0.57, "P1": -0.45, "P2": -0.8, "P3": -0.59}, "mean_basin_volumes_Å3": {"Sr": 17.3, "Pd": 19.7, "P": 19.8}}, "ground_state": {"method": "r²SCAN", "program": "our DFT code", "energy_above_hull_meV_per_atom": 0, "magnetic_order": "none"}, "notes_on_the_results": {"notes": ["The remaining notes are on the crystal's structure and ground state.", "The crystal's relaxation began in space group Pmmm with 32 atoms in the primitive cell, and ended within 0.03 Å of the higher symmetry of space group Immm."]}, "run_times": {"this_property": ["Our DFT code, r²SCAN single point with Bader charges (16 atoms, 288 k-points): 19 s on 16 vCPUs (AMD EPYC)."]}}